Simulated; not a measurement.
{"material": "amorphous SiO₂/largely crystalline HfO₂ with an oxide layer of Sc, at 10.9×10¹⁴ cations/cm²", "family": "thinner and thicker dipole layers between amorphous silica and largely crystalline hafnia", "design": {"dopant": "Sc", "codopant": null, "share": 50, "cations": 12}, "added_cations_1e14_per_cm2": {"Sc": 10.88}, "method": "Learned potentials made this structure. NEP89 quenched the two films, and PET-MAD relaxed them, and then, with every mass set to 25 u, melted the middle of the stack at 5000 K, held it at 3200 K for 4.5 ps, cooled it to 1400 K in 9 ps and then to 100 K, and relaxed it. r²SCAN at 500 eV (PAW, Γ point, dipole correction) then relaxed it for up to 12 steps, towards 0.12 eV/Å. Atoms tagged 0 stayed where the potentials put them, and those tagged 2 moved as one body. The undoped stacks' and crystalline oxides' values were calculated beforehand in the DFT code, with the same PAW files. A threshold shift is the vacuum step of a blank, which is the same stack with a layer of HfO₂, less this stack's. The blank's layer has as many cations as this one. What HSE06 adds to the blank is taken from a blank with eight. No cell was tested for whether bonds still join the silica to the hafnia.", "check_against_measurements": "At this dose the method failed its check. With La, Al and Y, mean shifts from the blank were 0.37 V off, where predicting no shift gives 0.29, though the three came out in the measured order. From the stack with no layer, which wasn't the check's zero, they were 0.20 V off. The measured values were interpolated or scaled from other doses, and the other elements and quantities are unchecked at this one. Measured with Sc alone, in other stacks: −0.05 V for a whole film of its oxide, with fixed charge taken out (Adachi et al., ECS Transactions 11(4), 157, 2007).", "limits": "There is no silicon channel, gate metal or fixed charge, and the layer was put at the interface by hand. The potentials have no explicit long-range electrostatics. PET-MAD's energies favour large dipoles more than r²SCAN's do, so it probably exaggerates differences between layers. The slab's free faces can set its gap. The melt's height is fixed by an assumed volume for each oxide, which the added thickness mostly repeats.", "note": "This is one small glass. Its step scatters from glass to glass by 0.6 to 1.2 V, depending on the layer, so only the mean of many is a prediction. A state's shares are as the DFT code divides it among the atoms, and another division would give other shares.", "zero_of_the_shifts": "The blank only adds HfO₂ to HfO₂, which should shift nothing, yet its vacuum step lies 0.41 ± 0.05 V from that of the stack with no layer, for an unknown cause. So the zero of these shifts is unsure by about that much, and those from the blank were mostly more negative than the measured ones. This layer's mean shift is negative from the blank and positive from the stack with no layer, so the calculation doesn't show which way it moves a threshold.", "threshold_shift_of_all_cells_V": {"mean": -0.152, "standard_error": 0.078, "cells": 127, "mean_from_the_stack_with_no_layer": 0.263}, "r2SCAN": {"vacuum_step_hafnia_less_silica_eV": -2.33, "slab_gap_eV": 3.728, "highest_filled_state_shares": {"O": 0.95, "Si": 0.03, "Hf": 0.0, "Sc": 0.02}, "lowest_empty_state_shares": {"O": 0.39, "Si": 0.0, "Hf": 0.61, "Sc": 0.0}, "threshold_shift_V": 0.338, "largest_force_left_eV_per_angstrom": 0.099, "dopants": {"Sc": {"effective_coordination_number": 5.5, "oxygen_bond_angstrom": 2.129, "share_of_its_oxygens_on_Si": 0.4, "share_of_its_oxygens_on_Hf": 0.51}}, "Si_O_Si_bridges": 41, "oxygens_on_one_Si": 14, "O_O_bonds": 0}, "structure_from_the_learned_potentials": {"cell_angstrom": [10.5, 10.5, 30.0], "elements": "O O Si O Si Si Si O O O O Si O O O O O O O Si O Si O Si O Si Si O O Si O Si O O O O O Si O O Si O Si Si O O Si O O O O Si Si O O O Si O Si O O O O O O O O Si O Si Si O Hf O O Hf O Hf O O Hf O Hf O O O O O Hf Hf O O Hf O O O O Hf O O Hf O O O O O O O Hf Hf O O O O Hf O Hf O Hf Hf O O Hf Hf Hf O O Hf O O Hf O Hf O O O O Hf O Hf O O O O O Sc Sc Sc O O Sc O Sc O O O O O Sc Sc Sc Sc O Sc O O O Sc O O Sc O O O", "tags": "011100011011011010010101011011011011110001000101111110110001100010011101221111111222212112211211212112111122122121222221122211212222211122112121111111111111111111111111111111", "positions_angstrom": [[1.367, 3.552, 9.037], [2.8, 8.399, 13.036], [7.026, 4.656, 9.524], [4.302, 6.228, 11.278], [2.68, 0.043, 7.242], [1.785, 3.06, 7.541], [7.221, 2.867, 5.926], [3.324, 0.301, 12.067], [6.645, 7.915, 10.892], [1.906, 1.447, 7.474], [7.785, 10.253, 13.707], [3.925, 9.31, 12.283], [5.672, 4.278, 8.629], [8.947, 7.566, 14.497], [5.133, 9.352, 13.377], [3.459, 10.0, 8.588], [2.714, 5.773, 13.355], [0.466, 3.497, 6.616], [2.461, 7.602, 8.568], [1.523, 4.92, 16.585], [6.526, 1.433, 5.525], [2.582, 7.209, 14.088], [8.234, 2.994, 7.278], [7.331, 9.335, 10.527], [9.153, 5.465, 6.548], [5.887, 6.604, 11.585], [6.735, 3.096, 13.976], [6.089, 9.77, 6.759], [8.883, 9.383, 10.895], [7.233, 0.75, 12.552], [8.081, 5.749, 8.867], [10.48, 9.322, 10.993], [1.889, 2.304, 11.091], [5.876, 3.805, 6.139], [1.8, 1.668, 13.608], [0.065, 8.293, 12.319], [6.595, 5.358, 10.891], [1.132, 3.631, 10.625], [10.291, 7.312, 7.861], [7.688, 7.738, 7.337], [4.943, 3.433, 7.45], [6.148, 1.818, 13.137], [8.811, 6.591, 7.669], [9.366, 3.856, 6.396], [3.839, 0.305, 6.095], [3.956, 8.706, 10.736], [5.399, 0.698, 6.491], [1.901, 4.997, 11.034], [10.115, 3.651, 11.267], [6.107, 6.735, 13.154], [1.594, 1.083, 17.422], [10.334, 8.298, 13.978], [8.582, 3.165, 11.59], [5.242, 8.067, 8.549], [7.797, 3.371, 10.171], [0.06, 5.004, 15.937], [3.756, 8.474, 9.12], [8.5, 3.417, 5.007], [6.584, 8.789, 7.926], [3.819, 3.734, 12.326], [10.412, 9.776, 14.724], [1.533, 9.385, 6.946], [3.312, 3.668, 7.239], [7.314, 9.8, 8.975], [3.356, 1.158, 19.281], [0.505, 9.265, 9.339], [5.182, 1.82, 7.681], [1.905, 1.071, 12.098], [8.527, 1.587, 11.979], [3.25, 5.175, 11.928], [1.046, 8.33, 8.125], [0.696, 0.125, 11.593], [8.435, 9.655, 23.459], [4.937, 0.591, 24.986], [8.674, 6.974, 20.633], [1.404, 0.352, 19.266], [1.438, 9.421, 21.364], [4.949, 5.119, 19.114], [8.424, 9.462, 21.331], [4.898, 9.012, 20.935], [10.187, 2.946, 20.866], [10.182, 5.523, 23.178], [1.43, 4.404, 23.463], [3.185, 0.267, 23.175], [3.183, 5.515, 23.168], [10.172, 9.606, 19.297], [10.185, 0.272, 23.167], [10.287, 1.784, 15.58], [1.676, 5.206, 19.528], [6.685, 6.991, 24.56], [1.433, 0.589, 24.987], [3.478, 6.307, 20.023], [5.156, 0.152, 19.191], [1.43, 3.032, 24.937], [3.305, 3.812, 19.3], [6.715, 3.999, 19.298], [4.93, 3.033, 24.941], [8.294, 5.37, 19.3], [3.182, 2.989, 22.981], [5.044, 1.439, 21.088], [6.7, 2.744, 20.936], [8.432, 5.843, 24.993], [2.483, 9.014, 19.041], [1.515, 4.158, 21.314], [1.897, 6.193, 17.584], [1.444, 1.659, 20.891], [10.183, 8.246, 22.98], [6.684, 8.244, 22.976], [6.883, 8.129, 20.814], [10.184, 6.993, 24.565], [4.934, 5.842, 24.982], [1.11, 6.938, 20.498], [10.185, 2.996, 22.979], [8.375, 4.172, 21.312], [3.185, 6.988, 24.556], [3.184, 8.241, 22.972], [10.185, 1.74, 24.561], [6.686, 0.272, 23.169], [6.685, 1.738, 24.565], [3.337, 2.565, 20.929], [1.384, 3.739, 17.745], [8.435, 0.59, 24.987], [1.434, 9.655, 23.458], [3.184, 1.738, 24.565], [10.18, 8.297, 20.868], [4.972, 4.071, 21.285], [8.433, 8.285, 24.933], [2.959, 8.102, 20.758], [4.933, 8.283, 24.93], [8.436, 3.031, 24.935], [4.933, 4.4, 23.462], [6.685, 5.519, 23.171], [8.434, 4.407, 23.465], [2.806, 4.33, 15.733], [8.415, 1.041, 17.389], [8.399, 6.792, 17.821], [1.436, 8.283, 24.931], [4.935, 9.654, 23.459], [6.739, 1.461, 19.264], [8.544, 0.402, 19.369], [1.436, 5.842, 24.989], [8.526, 1.647, 21.014], [6.679, 2.993, 22.984], [6.384, 6.524, 19.72], [10.178, 4.582, 19.534], [6.84, 8.289, 14.168], [8.728, 5.978, 16.038], [6.471, 7.854, 17.424], [3.612, 7.069, 15.35], [4.787, 6.541, 17.614], [10.059, 2.772, 17.25], [7.416, 2.407, 15.315], [4.698, 10.308, 15.893], [6.54, 10.483, 11.326], [7.856, 3.817, 12.965], [5.077, 3.947, 17.324], [10.17, 1.772, 19.127], [8.418, 4.084, 17.423], [4.947, 5.496, 15.787], [8.74, 0.603, 15.385], [3.355, 2.441, 17.384], [3.156, 7.989, 17.244], [5.161, 1.208, 17.391], [1.513, 0.564, 15.396], [2.85, 9.529, 15.968], [7.013, 9.334, 19.165], [6.73, 6.499, 15.788], [3.384, 3.093, 14.11], [3.514, 1.603, 15.518], [6.541, 9.236, 15.93], [6.803, 2.662, 17.385], [5.453, 3.947, 14.503], [1.059, 7.404, 14.623], [4.779, 9.162, 17.787]]}, "structure_after_r2SCAN": {"cell_angstrom": [10.5, 10.5, 30.0], "elements": "O O Si O Si Si Si O O O O Si O O O O O O O Si O Si O Si O Si Si O O Si O Si O O O O O Si O O Si O Si Si O O Si O O O O Si Si O O O Si O Si O O O O O O O O Si O Si Si O Hf O O Hf O Hf O O Hf O Hf O O O O O Hf Hf O O Hf O O O O Hf O O Hf O O O O O O O Hf Hf O O O O Hf O Hf O Hf Hf O O Hf Hf Hf O O Hf O O Hf O Hf O O O O Hf O Hf O O O O O Sc Sc Sc O O Sc O Sc O O O O O Sc Sc Sc Sc O Sc O O O Sc O O Sc O O O", "tags": "011100011011011010010101011011011011110001000101111110110001100010011101221111111222212112211211212112111122122121222221122211212222211122112121111111111111111111111111111111", "positions_angstrom": [[1.367, 3.552, 9.037], [2.87, 8.698, 12.971], [7.01, 4.687, 9.518], [4.343, 6.391, 11.012], [2.68, 0.043, 7.242], [1.785, 3.06, 7.541], [7.221, 2.867, 5.926], [3.485, 0.509, 11.894], [6.764, 8.008, 10.989], [1.906, 1.447, 7.474], [7.923, 10.354, 13.552], [4.045, 9.519, 12.199], [5.672, 4.278, 8.629], [9.102, 7.678, 14.283], [5.236, 9.566, 13.329], [3.459, 10.0, 8.588], [2.812, 6.036, 13.128], [0.466, 3.497, 6.616], [2.461, 7.602, 8.568], [1.788, 5.064, 16.302], [6.526, 1.433, 5.525], [2.715, 7.423, 13.93], [8.234, 2.994, 7.278], [7.411, 9.419, 10.523], [9.153, 5.465, 6.548], [5.887, 6.692, 11.522], [6.889, 3.228, 13.818], [6.089, 9.77, 6.759], [8.955, 9.533, 10.902], [7.353, 0.871, 12.438], [8.081, 5.749, 8.867], [10.559, 9.436, 10.943], [1.977, 2.5, 11.087], [5.876, 3.805, 6.139], [1.971, 1.786, 13.489], [0.221, 8.381, 12.205], [6.616, 5.43, 10.881], [1.176, 3.78, 10.588], [10.291, 7.312, 7.861], [7.688, 7.738, 7.337], [4.943, 3.433, 7.45], [6.27, 1.95, 13.006], [8.811, 6.591, 7.669], [9.366, 3.856, 6.396], [3.839, 0.305, 6.095], [4.058, 8.824, 10.706], [5.399, 0.698, 6.491], [1.922, 5.175, 10.902], [10.168, 3.821, 11.2], [5.952, 6.823, 13.115], [1.863, 1.302, 17.152], [10.492, 8.424, 13.846], [8.67, 3.285, 11.503], [5.242, 8.067, 8.549], [7.806, 3.41, 10.134], [0.311, 5.06, 15.678], [3.756, 8.474, 9.12], [8.5, 3.417, 5.007], [6.584, 8.789, 7.926], [3.942, 3.965, 12.115], [10.572, 9.902, 14.567], [1.533, 9.385, 6.946], [3.312, 3.668, 7.239], [7.314, 9.8, 8.975], [3.657, 1.393, 18.984], [0.505, 9.265, 9.339], [5.182, 1.82, 7.681], [2.026, 1.201, 11.982], [8.658, 1.713, 11.917], [3.303, 5.371, 11.73], [1.046, 8.33, 8.125], [0.826, 0.242, 11.489], [8.748, 9.906, 23.134], [5.25, 0.841, 24.661], [8.968, 7.224, 20.315], [1.692, 0.591, 18.987], [1.735, 9.673, 21.048], [5.242, 5.336, 18.795], [8.732, 9.712, 21.01], [5.201, 9.262, 20.639], [10.486, 3.193, 20.54], [10.495, 5.774, 22.852], [1.744, 4.655, 23.138], [3.498, 0.518, 22.85], [3.496, 5.765, 22.843], [10.473, 9.84, 18.987], [10.498, 0.523, 22.842], [10.505, 1.931, 15.324], [1.976, 5.448, 19.215], [6.998, 7.241, 24.234], [1.746, 0.84, 24.662], [3.775, 6.567, 19.681], [5.436, 0.347, 18.87], [1.743, 3.282, 24.612], [3.605, 4.054, 18.997], [7.007, 4.222, 18.995], [5.243, 3.283, 24.616], [8.588, 5.593, 19.01], [3.496, 3.239, 22.656], [5.33, 1.698, 20.81], [6.988, 2.973, 20.627], [8.745, 6.094, 24.668], [2.779, 9.259, 18.758], [1.821, 4.404, 21.0], [2.141, 6.365, 17.272], [1.739, 1.913, 20.59], [10.496, 8.496, 22.655], [6.997, 8.495, 22.651], [7.194, 8.365, 20.491], [10.498, 7.244, 24.24], [5.247, 6.092, 24.657], [1.413, 7.183, 20.183], [10.498, 3.247, 22.654], [8.674, 4.431, 20.997], [3.498, 7.238, 24.231], [3.497, 8.491, 22.647], [10.498, 1.99, 24.236], [6.999, 0.522, 22.844], [6.998, 1.988, 24.24], [3.632, 2.81, 20.616], [1.68, 3.911, 17.485], [8.748, 0.84, 24.662], [1.747, 9.905, 23.133], [3.497, 1.988, 24.24], [10.486, 8.531, 20.542], [5.276, 4.337, 20.976], [8.746, 8.535, 24.608], [3.261, 8.34, 20.45], [5.246, 8.533, 24.605], [8.749, 3.282, 24.61], [5.246, 4.65, 23.137], [6.998, 5.77, 22.846], [8.747, 4.657, 23.14], [3.06, 4.475, 15.444], [8.679, 1.239, 17.131], [8.709, 6.991, 17.525], [1.749, 8.534, 24.606], [5.248, 9.904, 23.134], [7.017, 1.667, 18.993], [8.836, 0.637, 19.092], [1.749, 6.093, 24.664], [8.821, 1.906, 20.727], [6.992, 3.243, 22.659], [6.673, 6.778, 19.372], [10.475, 4.832, 19.221], [7.017, 8.37, 13.97], [8.966, 6.083, 15.79], [6.743, 8.013, 17.184], [3.795, 7.251, 15.13], [5.048, 6.722, 17.297], [10.33, 3.004, 16.929], [7.62, 2.553, 15.116], [4.942, 10.452, 15.569], [6.609, 10.61, 11.244], [7.99, 3.984, 12.85], [5.353, 4.134, 17.034], [10.449, 2.01, 18.836], [8.674, 4.304, 17.124], [5.184, 5.721, 15.437], [8.966, 0.75, 15.161], [3.654, 2.634, 17.09], [3.419, 8.164, 17.007], [5.457, 1.378, 17.089], [1.734, 0.684, 15.203], [3.089, 9.699, 15.755], [7.319, 9.546, 18.852], [6.991, 6.647, 15.54], [3.617, 3.194, 13.868], [3.782, 1.732, 15.266], [6.785, 9.35, 15.686], [7.052, 2.855, 17.128], [5.609, 4.074, 14.292], [1.207, 7.552, 14.529], [5.057, 9.331, 17.528]]}, "run_times": ["melt and quench of 2 cells with the learned potential PET-MAD, 64 runs (174 atoms): 2,165 to 7,647 s each on 4 vCPUs (AMD EPYC, Intel Xeon).", "r²SCAN relaxation, 128 runs (174 atoms): 92 to 1,336 s each on 16 vCPUs (AMD EPYC, Intel Xeon).", "HSE06 single point, 4 runs (174 atoms): 486 to 856 s each on 16 vCPUs (AMD EPYC, Intel Xeon)."]}